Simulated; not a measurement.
{"formula": "Ba8ZrTi7O24", "space_group": "I4mm", "property": "quasiparticle band gap", "method": {"name": "G₀W₀ from r²SCAN with the DFT code's correction for the incomplete basis, without phonons or spin–orbit coupling, but for the values that name the coupling", "program": "The DFT code, with the basis correction from", "known_error": "In our tests on 28 compounds of Ti, V or Cr, G₀W₀ from r²SCAN with the basis correction and the self-energy's diagonal alone missed 9 measured band gaps by 0.3 eV on average (by 6% in the median) and by 0.9 at worst, and was too wide in 7 and too narrow in 2. It lay from 0.27 eV below to 2.61 eV above the 19 measured optical gaps, which excitons can lower, and differed from them by 32% in the median. Spin–orbit coupling was included in 24 of those tests."}, "notes": ["Whether the gap is direct is left open, since the calculated cell is nearly 8 copies of a smaller one, whose bands it folds together.", "For the gap with spin–orbit coupling, each band edge is moved as the coupling moves it in r²SCAN.", "Excitons absorb light below this gap: by some tens of meV in a covalent semiconductor, by up to several tenths of an eV in an oxide, and by 1 to 4 eV where molecular ions or separate groups, such as NO₂⁻ or VO₄³⁻, hold them."], "structure": {"cell": {"a": 8.01, "c": 16.438}, "sites": [["Ba", "8c", 0.2455, 0.2455, 0], ["Ba", "8c", 0.2481, 0.2481, 0.2528], ["Zr", "2a", 0, 0, 0.6266], ["Ti", "2a", 0, 0, 0.1312], ["Ti", "2a", 0, 0, 0.3795], ["Ti", "2a", 0, 0, 0.8773], ["Ti", "4b", 0, 0.5, 0.1321], ["Ti", "4b", 0, 0.5, 0.381], ["O", "2a", 0, 0, 0.2433], ["O", "2a", 0, 0, 0.4918], ["O", "2a", 0, 0, 0.7503], ["O", "2a", 0, 0, 0.9914], ["O", "4b", 0, 0.5, 0.2431], ["O", "4b", 0, 0.5, 0.4911], ["O", "8d", 0.2487, 0, 0.1222], ["O", "8d", 0.2489, 0, 0.3712], ["O", "8d", 0.2512, 0, 0.8719], ["O", "8d", 0.2592, 0, 0.6199]], "relaxed_in": "r²SCAN", "starting_structure": "an ordered model of a disordered alloy, made by putting other elements into a structure from the Materials Project or the Crystallography Open Database and relaxing it with the learned potential PET-OMat"}, "values": {"band_gap_eV": 3.4, "gap_type": null, "least_direct_gap_eV": null, "numerical_error_eV": 0.25, "quasiparticle_weight_at_valence_top": 0.74, "quasiparticle_weight_at_conduction_bottom": 0.75, "gap_between_the_same_states_in_r²SCAN_eV": 2.25, "gap_between_the_same_states_with_bare_exchange_eV": 14.5, "band_gap_with_spin_orbit_eV": 3.4}, "ground_state": {"method": "r²SCAN", "program": "dft", "energy_above_hull_meV_per_atom": 5, "band_gap_eV": 2.25, "magnetic_order": "none"}, "notes_on_the_results": {"notes": ["On 16 k-points, with the screening and the empty bands cut off at 100 eV, G₀W₀'s gap is an unconverged 3.44 eV between the final edge states. Extrapolating the mesh, from 8 and 16 points, changes that by 0.00 eV. The DFT code's own correction for the incomplete basis, taken from two further runs on that finer mesh, one without it and one with it and with the program's own choice of bands and screening cutoff, changes it by −0.04 eV. The numerical error is about ±0.25 eV, mostly from the basis. The basis's share of that error isn't measured for this crystal, but is taken as 40% of the correction, and at least 0.25 eV.", "The compact d levels of Ti converge very slowly with the basis in GW, so where they form a band edge, the gap rests on the DFT code's correction for that basis, and may be off by a few tenths of an eV. Its accuracy isn't established for Ti, where the error may be larger.", "Spin–orbit coupling changes r²SCAN's gap by under 0.02 eV.", "As is usual, this G₀W₀ takes only the self-energy's diagonal, and linearises the quasiparticle equation. The weights Z are from the runs without the basis correction.", "The DFT code gives the quasiparticle levels and their correction for the basis, and our own scripts extrapolate them in k-points and interpolate them onto a denser mesh of k-points."]}, "run_times": {"this_property": ["G₀W₀@r²SCAN quasiparticle energies with their ground state, 2 runs (40 atoms, 1,357 bands, 100 eV screening cutoff): 48 s (2×2×2 k-mesh) and 2.5 min (16 k-points) on 16 vCPUs (Intel Xeon).", "r²SCAN single point with band energies (40 atoms, 16 k-points, bands at 2 k-points): 14 s on 4 vCPUs (AMD EPYC 9R45).", "G₀W₀@r²SCAN quasiparticle energies without the basis correction, with their ground state (40 atoms, 16 k-points, 1,357 bands, 100 eV screening cutoff): 4.8 min on 4 vCPUs (Intel Xeon).", "G₀W₀@r²SCAN quasiparticle energies with the basis correction, with their ground state (40 atoms, 16 k-points, 905 bands, 100 eV screening cutoff): 4.7 min on 4 vCPUs (Intel Xeon).", "r²SCAN+SOC single point with band energies (40 atoms, 16 k-points, with a search for the band edges over many further k-points): 7 s on one H100 GPU.", "Together these used 91 vCPU-minutes and 7 s of an H100."]}}